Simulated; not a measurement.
{"formula": "Co3Nb(PO4)4", "space_group": "Pm", "property": "refractive index and optical absorption", "method": {"name": "r²SCAN+U by independent particles, moved to HSE06's gap, without excitons, local fields, phonons or spin–orbit coupling", "program": "dft", "known_error": "We have no test on magnets, and in our tests on 54 other crystals with direct gaps over 1.2 eV, it missed the refractive index measured below the gap by 3% on average."}, "notes": ["The onsets share the error of HSE06's gap. In our tests on 44 magnetic insulators of 3d metals, HSE06 missed the measured gap, mostly an edge of absorption, by 0.7 eV on average, and was usually too wide.", "The remaining notes are on the crystal's structure and ground state.", "In our tests on oxides, the gap in r²SCAN with a U missed measured ones by 0.5 eV on average, and was about as often too wide as too narrow.", "r²SCAN+U can choose the wrong magnetic order, or give one to a crystal that really has none."], "caution": "Some of these results are doubtful; see the notes after them.", "structure": {"cell": {"a": 4.913, "b": 5.899, "c": 9.845, "beta": 90.84}, "sites": [["Co", "1a", 0, 0, 0], ["Co", "1a", 0.3856, 0, 0.4825], ["Co", "1b", 0.5191, 0.5, 0.0327], ["Nb", "1b", 0.9048, 0.5, 0.546], ["P", "1a", 0.566, 0, 0.1675], ["P", "1a", 0.8789, 0, 0.6797], ["P", "1b", 0.0536, 0.5, 0.8686], ["P", "1b", 0.319, 0.5, 0.355], ["O", "1a", 0.1777, 0, 0.6517], ["O", "1a", 0.257, 0, 0.1382], ["O", "1a", 0.6046, 0, 0.3209], ["O", "1a", 0.7989, 0, 0.8259], ["O", "1b", 0.1141, 0.5, 0.7065], ["O", "1b", 0.2914, 0.5, 0.2066], ["O", "1b", 0.6156, 0.5, 0.4074], ["O", "1b", 0.7493, 0.5, 0.8704], ["O", "2c", 0.1662, 0.3026, 0.4314], ["O", "2c", 0.1969, 0.2921, 0.9287], ["O", "2c", 0.7112, 0.2025, 0.0985], ["O", "2c", 0.7366, 0.207, 0.6016]], "relaxed_in": "r²SCAN+U (U = 2.3 eV on Co)", "starting_structure": "a calculated one from the Alexandria database"}, "values": {"refractive_index_at_long_wavelengths": 1.91, "electronic_permittivity": 3.64, "refractive_index_at_589_nm": 1.98, "refractive_index_at_589_nm_by_polarisation": {"at 43° from a": 1.88, "at 26° from b": 1.96, "at 34° from c": 2.11}, "birefringence_at_long_wavelengths": 0.13, "birefringence_at_589_nm": 0.231, "abbe_number": null, "onset_of_direct_absorption_at_1_per_μm_eV": 1.82, "onset_above_band_gap_eV": 0.0, "onset_of_direct_absorption_at_10_per_μm_eV": 3.0, "direct_absorption_at_589_nm_per_μm": 2.4, "efficiency_of_an_ideal_solar_cell_0.5_μm_thick_by_direct_absorption_percent": 18.3}, "ground_state": {"method": "r²SCAN+U", "program": "dft", "energy_above_hull_meV_per_atom": 75, "magnetic_order": "antiferromagnetic", "kind_of_order_is_decided_in_this_method": false}, "notes_on_the_results": {"notes": ["Every transition is moved up by 0.93 eV, which makes the least direct gap 1.82 eV, as in HSE06. That is also its band gap.", "The transition across r²SCAN+U's least direct gap is forbidden or nearly so: its Kane energy 2|p|²/m is under 0.01 eV. No transition at that point up to 3.0 eV higher has a mean Kane energy of 1 eV.", "Some polarisation reaches 1 per μm at 1.82 eV, and each has done so by 2.01 eV. But they don't all reach it at once until 2.52 eV.", "Up to 9 eV, the mean ε₂, smoothed by 0.1 eV, has 6 peaks, of which the lowest in energy and the most prominent are 0.69 at 2.0 eV, 1.4 at 3.6 eV, 1.6 at 4.4 eV and 1.9 at 5.6 eV.", "Light of 589 nm lies above the direct gap, so the index there is the real part of a complex one, which we haven't tested and which can change fast with the wavelength. The mean index rises by 0.0403 from 656 to 486 nm, for an Abbe number of 24.3, which doesn't count, since the crystal absorbs at or near those wavelengths.", "Sunlight (AM1.5G) offers 19.1 mA/cm² above the band gap of 1.82 eV, of which a film 500 nm thick on a mirror, with no reflection at its front, absorbs 13.2. With only the radiative loss of a perfect absorber with that gap, a film's efficiency would be 18.3%. That is as uncertain as the absorption near the edge.", "The shift exceeds the gap that it corrects, so the strength of the absorption near the edge is uncertain. Where that absorption is strong, the index is uncertain too, even at long wavelengths. In a magnet one shift for all transitions is crude, and those within an ion's own shell, which colour many such crystals, are missing."]}, "run_times": {"this_property": ["HSE06 single point with band energies (48 atoms, 18 k-points, bands at 6 k-points, spin-polarised): 3.3 min on 32 vCPUs (AMD EPYC).", "r²SCAN+U single point with independent-particle optics (48 atoms, 64 k-points, 349 bands, k·p interpolation between the k-points, spin-polarised): 7.0 min on 16 vCPUs (AMD EPYC).", "r²SCAN+U single point with independent-particle optics (48 atoms, 64 k-points, 1 k-point for the optics, 100 empty bands, spin-polarised): 7.4 min on 16 vCPUs (AMD EPYC).", "Together these used 5.6 vCPU-hours."]}}